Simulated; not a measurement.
{"formula": "CaMgSnO4", "space_group": "Imma", "property": "infrared spectrum", "method": {"name": "r²SCAN, from the harmonic vibrations at Γ and the Born charges", "program": "dft", "known_error": "In our tests of r²SCAN on 200 measured infrared and Raman lines of 41 crystals, half of the frequencies were within 1.6% and nine in ten within 7%, soft ones worst, but no intensity was compared with a measurement."}, "notes": ["By symmetry, the optical modes are 5Ag + 2B1g + 4B2g + 4B3g, seen in Raman spectra alone; 8B1u + 6B2u + 6B3u, seen in infrared spectra alone; and 4Au, seen in neither.", "Only a few kinds of bond are examined in naming a mode's motion, so it may also stretch others.", "The lines are at their harmonic, transverse frequencies. Stability away from Γ wasn't calculated. Intensities are areas, averaged over directions and for a mole of the formula as it's written. A relative one has the largest as 100, and is null where symmetry forbids the line. Brackets give the direction of the field that is absorbed. Only the main shares of the kinetic energy are given.", "The values leave out spin–orbit coupling.", "The remaining notes are on the crystal's structure and ground state.", "The gap in r²SCAN is typically 20 to 30% too narrow, by our tests."], "values": {"infrared_active_lines": 20, "strongest_line_cm-1": 385, "its_intensity_km_per_mol": 1268, "total_intensity_km_per_mol": 4279, "highest_polar_longitudinal_frequency_cm-1": 701, "lines": [{"frequency_cm-1": 130, "symmetry": "Au", "relative_intensity": null, "raman_active": false, "kinetic_energy": "Sn 85%"}, {"frequency_cm-1": 134, "symmetry": "B2u (∥ b)", "relative_intensity": 0, "raman_active": false, "kinetic_energy": "Sn 74%"}, {"frequency_cm-1": 168, "symmetry": "B2u (∥ b)", "relative_intensity": 0, "raman_active": false, "kinetic_energy": "Ca 43%, Sn 37%"}, {"frequency_cm-1": 176, "symmetry": "B3u (∥ a)", "relative_intensity": 0, "raman_active": false, "kinetic_energy": "Mg 60%, O 22%, Sn 17%"}, {"frequency_cm-1": 183, "symmetry": "B1u (∥ c)", "relative_intensity": 2, "raman_active": false, "kinetic_energy": "Ca 44%, Sn 34%"}, {"frequency_cm-1": 191, "symmetry": "B3g", "relative_intensity": null, "raman_active": true, "kinetic_energy": "Ca 72%, O 28%"}, {"frequency_cm-1": 193, "symmetry": "Ag", "relative_intensity": null, "raman_active": true, "kinetic_energy": "Ca 65%, O 35%"}, {"frequency_cm-1": 194, "symmetry": "B2g", "relative_intensity": null, "raman_active": true, "kinetic_energy": "O 58%, Ca 42%"}, {"frequency_cm-1": 202, "symmetry": "B3u (∥ a)", "relative_intensity": 7, "raman_active": false, "kinetic_energy": "Ca 62%, O 24%"}, {"frequency_cm-1": 249, "symmetry": "B1g", "relative_intensity": null, "raman_active": true, "kinetic_energy": "O 100%", "motion": "stretches Mg–O"}, {"frequency_cm-1": 252, "symmetry": "B1u (∥ c)", "relative_intensity": 2, "raman_active": false, "kinetic_energy": "Sn 46%, Mg 46%"}, {"frequency_cm-1": 267, "symmetry": "B2g", "relative_intensity": null, "raman_active": true, "kinetic_energy": "O 56%, Ca 44%"}, {"frequency_cm-1": 278, "symmetry": "Au", "relative_intensity": null, "raman_active": false, "kinetic_energy": "Mg 87%"}, {"frequency_cm-1": 300, "symmetry": "B3u (∥ a)", "relative_intensity": 0, "raman_active": false, "kinetic_energy": "O 68%, Mg 32%", "motion": "stretches Mg–O"}, {"frequency_cm-1": 327, "symmetry": "Au", "relative_intensity": null, "raman_active": false, "kinetic_energy": "O 88%", "motion": "stretches Mg–O"}, {"frequency_cm-1": 329, "symmetry": "B3u (∥ a)", "relative_intensity": 40, "raman_active": false, "kinetic_energy": "Mg 71%, O 27%", "motion": "stretches Mg–O"}, {"frequency_cm-1": 342, "symmetry": "B1u (∥ c)", "relative_intensity": 46, "raman_active": false, "kinetic_energy": "O 40%, Mg 38%", "motion": "stretches Mg–O"}, {"frequency_cm-1": 344, "symmetry": "Ag", "relative_intensity": null, "raman_active": true, "kinetic_energy": "O 74%, Ca 26%"}, {"frequency_cm-1": 349, "symmetry": "B3g", "relative_intensity": null, "raman_active": true, "kinetic_energy": "O 91%", "motion": "stretches Sn–O"}, {"frequency_cm-1": 355, "symmetry": "B1u (∥ c)", "relative_intensity": 11, "raman_active": false, "kinetic_energy": "Mg 43%, Sn 27%, O 18%", "motion": "stretches Mg–O"}, {"frequency_cm-1": 363, "symmetry": "B2u (∥ b)", "relative_intensity": 17, "raman_active": false, "kinetic_energy": "Mg 37%, O 24%, Ca 23%"}, {"frequency_cm-1": 367, "symmetry": "B1g", "relative_intensity": null, "raman_active": true, "kinetic_energy": "O 100%", "motion": "stretches Sn–O"}, {"frequency_cm-1": 385, "symmetry": "B2u (∥ b)", "relative_intensity": 100, "raman_active": false, "kinetic_energy": "O 61%, Mg 33%", "motion": "stretches Mg–O"}, {"frequency_cm-1": 390, "symmetry": "B3u (∥ a)", "relative_intensity": 8, "raman_active": false, "kinetic_energy": "O 46%, Sn 23%, Mg 16%"}, {"frequency_cm-1": 420, "symmetry": "B1u (∥ c)", "relative_intensity": 3, "raman_active": false, "kinetic_energy": "Mg 52%, O 30%, Sn 18%", "motion": "stretches Mg–O"}, {"frequency_cm-1": 433, "symmetry": "B2u (∥ b)", "relative_intensity": 3, "raman_active": false, "kinetic_energy": "O 76%", "motion": "stretches Sn–O"}, {"frequency_cm-1": 438, "symmetry": "B2g", "relative_intensity": null, "raman_active": true, "kinetic_energy": "O 94%"}, {"frequency_cm-1": 453, "symmetry": "B3g", "relative_intensity": null, "raman_active": true, "kinetic_energy": "O 83%, Ca 17%"}, {"frequency_cm-1": 481, "symmetry": "B1u (∥ c)", "relative_intensity": 0, "raman_active": false, "kinetic_energy": "O 83%"}, {"frequency_cm-1": 487, "symmetry": "Au", "relative_intensity": null, "raman_active": false, "kinetic_energy": "O 99%", "motion": "stretches Sn–O"}, {"frequency_cm-1": 497, "symmetry": "Ag", "relative_intensity": null, "raman_active": true, "kinetic_energy": "O 95%", "motion": "stretches Sn–O"}, {"frequency_cm-1": 511, "symmetry": "B2g", "relative_intensity": null, "raman_active": true, "kinetic_energy": "O 92%"}, {"frequency_cm-1": 521, "symmetry": "B3u (∥ a)", "relative_intensity": 44, "raman_active": false, "kinetic_energy": "O 86%", "motion": "stretches Sn–O"}, {"frequency_cm-1": 524, "symmetry": "Ag", "relative_intensity": null, "raman_active": true, "kinetic_energy": "O 95%"}, {"frequency_cm-1": 559, "symmetry": "B1u (∥ c)", "relative_intensity": 37, "raman_active": false, "kinetic_energy": "O 89%", "motion": "stretches Sn–O"}, {"frequency_cm-1": 567, "symmetry": "B2u (∥ b)", "relative_intensity": 5, "raman_active": false, "kinetic_energy": "O 87%", "motion": "stretches Sn–O"}, {"frequency_cm-1": 601, "symmetry": "B3g", "relative_intensity": null, "raman_active": true, "kinetic_energy": "O 98%", "motion": "stretches Sn–O"}, {"frequency_cm-1": 634, "symmetry": "B1u (∥ c)", "relative_intensity": 9, "raman_active": false, "kinetic_energy": "O 98%", "motion": "stretches Sn–O"}, {"frequency_cm-1": 658, "symmetry": "Ag", "relative_intensity": null, "raman_active": true, "kinetic_energy": "O 100%", "motion": "stretches Sn–O"}]}, "structure": {"cell": {"a": 6.365, "b": 6.393, "c": 9.001}, "sites": [["Ca", "4e", 0, 0.25, 0.6356], ["Mg", "4c", 0.25, 0.25, 0.25], ["Sn", "4a", 0, 0, 0], ["O", "8h", 0, 0.0309, 0.2253], ["O", "8i", 0.2171, 0.25, 0.0088]], "relaxed_in": "r²SCAN", "starting_structure": "a calculated one from the Alexandria database"}, "ground_state": {"method": "r²SCAN", "program": "dft", "energy_above_hull_meV_per_atom": 68, "magnetic_order": "none"}, "notes_on_the_results": {"notes": ["The Born charges, as means over directions and each element's atoms, are 2.35 for Ca, 2.02 for Mg, 3.67 for Sn and −2.01 for O. A line's dipole needn't follow from the mean Born charges, since their principal values run from 1.47 to 2.61 for Mg, from 2.90 to 4.56 for Sn and from −2.35 to −1.60 for O."]}, "run_times": {"this_property": ["r²SCAN DFPT Γ-point phonons, permittivity and Born charges with their ground state (14 atoms, 48 k-points, further k-points of its own for the field's response): 28 s on 16 vCPUs (Intel Xeon)."]}}